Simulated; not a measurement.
{"formula": "Ni2MnO2(BO3)", "space_group": "Pbam", "property": "relaxed structure and formation energy", "method": {"name": "r²SCAN+U (U = 2.4 eV on Ni and 1.7 eV on Mn)", "program": "dft", "known_error": "On oxides and halides with a U in our tests, it missed measured formation enthalpies by 0.03 eV per atom and volumes by 1% on average. Its competing phases and elements may have used any of our builds. Put on one zero, their energies agreed within 0.13 meV per atom in nine of ten, but about one magnetic run in fifty ended in another state."}, "notes": ["A learned potential took the relaxation's first steps, and DFT finished it. No distortion of lower symmetry was looked for, except any that an order of spins or orbitals brings, so the crystal may be unstable against one.", "The hull is built from a list of measured and predicted phases of these elements, in the same method. Most of those were relaxed by a learned potential and then loosely by DFT, which in a few left the potential's cell as it was.", "The energies of the metals with a U, and of O₂, F₂ and Cl₂, each have a shift that is fitted to measured formation enthalpies.", "A label such as Ni1 counts that element's sites, in the structure's order.", "The formation energy is relative to Ni's fitted energy, Mn's fitted energy, α-rhombohedral B and O₂'s fitted energy.", "Our list of phases has no other structure of this formula, so none was compared.", "Its gap is called direct or indirect in the zone of the magnetic cell, which is twice as large as the crystal's primitive cell and folds its bands.", "In our tests on oxides, the gap in r²SCAN with a U missed measured ones by 0.5 eV on average, and was about as often too wide as too narrow.", "r²SCAN+U can choose the wrong magnetic order, or give one to a crystal that really has none."], "caution": "Some of these results are doubtful; see the notes after them.", "values": {"formation_energy_eV_per_atom": -1.896, "energy_above_hull_meV_per_atom": 0, "band_gap_eV": 1.25, "gap_is_direct": true, "least_direct_gap_eV": 1.25, "density_g_per_cm3": 5.17, "volume_Å3_per_atom": 9.39, "magnetic_order": "antiferromagnetic", "kind_of_order_is_decided_in_this_method": true, "net_moment_μB_per_formula_unit": 0.0, "dimensions_of_bonding": 3, "is_polar": false, "nearest_neighbours_Å": {"B–O": 1.37, "Mn–O": 1.92, "Ni–O": 1.99}, "neighbours": {"Ni1 and Ni3": "6 O at 1.99 to 2.11 Å [NiO₆ octahedron, angles 83 to 99°]", "Ni2": "6 O (4 at 2.08 and 2 at 2.10 Å) [NiO₆ octahedron, angles 83 to 97°]", "Mn": "6 O at 1.92 to 2.18 Å [MnO₆ octahedron, uneven bonds, angles 83 to 100°]", "B": "3 O (1 at 1.37, 1 at 1.38 and 1 at 1.39 Å)", "O1": "2 Mn at 1.92 Å and 2 Ni at 1.99 and 2.06 Å", "O2": "2 Mn at 2.01 Å and 3 Ni at 2.08 Å", "O3": "1 B at 1.39 Å and 3 Ni (1 at 2.10 and 2 at 2.11 Å)", "O4 and O5": "1 B at 1.37 to 1.38 Å, 2 Ni at 2.06 to 2.09 Å and 1 Mn at 2.17 to 2.18 Å"}, "shortest_distances_of_other_pairs_Å": {"Ni–Mn": 2.77, "Ni–Ni": 2.95, "Mn–Mn": 2.95}, "lowest_mixture_of_other_formulas": [{"formula": "NiMnO(BO3)", "space_group": "Pc", "share_of_atoms": 0.778, "formation_energy_eV_per_atom": -2.048, "structure_is_by_analogy": true}, {"formula": "NiO", "space_group": "Fm-3m", "share_of_atoms": 0.222, "formation_energy_eV_per_atom": -1.234, "structure_is_from": "the Materials Project"}], "energy_above_that_mixture_meV_per_atom": -29}, "structure": {"cell": {"a": 9.125, "b": 12.58, "c": 2.946}, "sites": [["Ni", "2a", 0, 0, 0], ["Ni", "2d", 0, 0.5, 0.5], ["Ni", "4g", 0.004, 0.2805, 0], ["Mn", "4h", 0.2412, 0.1153, 0.5], ["B", "4h", 0.2208, 0.8612, 0.5], ["O", "4g", 0.1109, 0.1429, 0], ["O", "4g", 0.1179, 0.58, 0], ["O", "4h", 0.1269, 0.3605, 0.5], ["O", "4h", 0.1446, 0.7667, 0.5], ["O", "4h", 0.1463, 0.956, 0.5]], "relaxed_in": "r²SCAN+U (U = 2.4 eV on Ni and 1.7 eV on Mn)", "before_relaxation": {"source": "a guess, made by putting other elements into another crystal's structure, and relaxing or resizing it with learned potentials", "space_group": "Pbam", "cell": {"a": 9.111, "b": 12.506, "c": 2.957}, "sites": [["Ni", "2a", 0, 0, 0], ["Ni", "2d", 0, 0.5, 0.5], ["Ni", "4g", 0.006, 0.2805, 0], ["Mn", "4h", 0.2426, 0.1147, 0.5], ["B", "4h", 0.2191, 0.8609, 0.5], ["O", "4g", 0.1125, 0.1436, 0], ["O", "4g", 0.1151, 0.5797, 0], ["O", "4h", 0.1284, 0.3595, 0.5], ["O", "4h", 0.1415, 0.7663, 0.5], ["O", "4h", 0.1457, 0.957, 0.5]]}}, "notes_on_the_results": {"notes": ["Through its 6 O, Ni1 shares edges with 2 Ni and 4 Mn, and corners with 2 Ni (Ni–O–Ni 121°) and 4 B. Through its 6 O, Ni2 shares edges with 6 Ni and 2 Mn, and corners with 4 Mn and 2 B. Through its 6 O, Ni3 shares edges with 4 Ni and 2 Mn, and corners with 1 Ni (Ni–O–Ni 121°), 2 Mn and 4 B. Through its 6 O, Mn shares edges with 5 Ni and 2 Mn, and corners with 4 Ni and 2 B. Through its 3 O, B shares corners with 7 Ni and 2 Mn.", "The relaxed crystal is itself among the listed phases, one built by analogy with a form of Ni₂FeBO₅.", "In rougher runs, whose k-points may differ, another magnetic order lies only 1.7 meV per Ni or Mn atom above the one that is given, and has a gap in r²SCAN+U that is about 0.4 eV narrower.", "In its magnetic order, a distortion shifts atoms by up to 0.01 Å, which is averaged out in the structure that is given.", "Occupations of the d shells' natural orbitals, out of 1 for each spin, with U = 1.7 eV on Mn and 2.4 eV on Ni: Ni1, majority 1.00 × 3, 0.99 × 2 and minority 1.00, 0.99 × 2, 0.15, 0.14; Ni2, majority 1.00 × 2, 0.99 × 3 and minority 1.00 × 3, 0.15, 0.14; Ni3, majority 1.00 × 4, 0.99 and minority 1.00 × 2, 0.99, 0.15, 0.13; Mn, majority 1.00 × 3, 0.99, 0.48 and minority 0.23, 0.15, 0.09, 0.06, 0.05.", "The electrons with a U may settle in several states, and this is the lowest that a search found in this cell."]}, "run_times": {"relaxation_and_ground_state": ["The learned potential PET-OMat, first guess at the structure, which DFT may not use (36 atoms): 9 s on 4 vCPUs (AMD EPYC).", "r²SCAN+U single point, 2 runs (36 atoms, 28 k-points, spin-polarised): 33 to 44 s each on 4 vCPUs (AMD EPYC).", "r²SCAN+U single point, 69 runs (spin-polarised): from 13 s (36 atoms, 42 k-points, light settings) to 78 s (72 atoms, 60 k-points) on 16 vCPUs, summing to 29 min.", "r²SCAN+U search for the lowest filling of the orbitals, 2 runs (spin-polarised, light settings): 81 s (72 atoms, 4 k-points) and 2.2 min (36 atoms, 10 k-points) on 4 vCPUs (AMD EPYC).", "r²SCAN+U relaxation, 5 runs (spin-polarised): from 22 s (36 atoms, 28 k-points, 5 steps) to 56 s (72 atoms, 16 k-points, 7 steps) on 16 vCPUs (AMD EPYC), summing to 3.2 min.", "r²SCAN+U single point with band energies, 2 runs (72 atoms, 60 k-points, spin-polarised): 88 s (bands at 5 k-points) and 2.9 min (bands at 56 k-points) on 16 vCPUs (AMD EPYC).", "Together these used 10 vCPU-hours."]}}